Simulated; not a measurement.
{"formula": "ScIrPdIn", "space_group": "F-43m", "property": "Mössbauer parameters", "of": {"nucleus": "193Ir"}, "method": {"name": "r²SCAN", "program": "dft", "known_error": "In our tests its isomer shifts missed 7 measured ones by 0.12 mm/s on average, of a range of 2.5, but none was in an alloy."}, "notes": ["The parameters are for atoms at rest. They are calculated with harder PAW data than usual. Velocities are for the γ ray of 73 keV.", "The isomer shift is against Ir metal, from the density at the nucleus by a straight line that is fitted to the measured shifts of 7 sites. So few sites make the known error itself unsure, and five of them are complex ions, which we calculated in salts of our own choice.", "The line was fitted to shifts from −2.26 to +0.26 mm/s, so one outside that range may be further off.", "The values leave out spin–orbit coupling."], "values": {"sites": {"Ir": {"isomer_shift_mm_per_s": 0.37, "quadrupole_splitting_mm_per_s": 0}}}, "structure": {"cell": {"a": 6.479}, "sites": [["Sc", "4a", 0, 0, 0], ["Ir", "4c", 0.25, 0.25, 0.25], ["Pd", "4d", 0.75, 0.75, 0.75], ["In", "4b", 0.5, 0.5, 0.5]], "relaxed_in": "r²SCAN", "starting_structure": "a calculated one from the Alexandria database"}, "ground_state": {"method": "r²SCAN", "program": "dft", "energy_above_hull_meV_per_atom": 51, "magnetic_order": "none"}, "notes_on_the_results": {"notes": ["By Löwdin's projections, Ir's d orbitals hold 8.22 electrons. These counts move charge from anions to cations, so they compare only between sites with like neighbours, and to about 0.03 electron."]}, "run_times": {"this_property": ["r²SCAN single point with electric field gradients, 2 runs (4 atoms, 800 eV cutoff): 45 s (18×18×18 k-mesh) and 93 s (25×25×25 k-mesh) on 4 vCPUs (AMD EPYC).", "r²SCAN single point (4 atoms, 15×15×15 k-mesh): 13 s on 4 vCPUs (AMD EPYC).", "Together these used 10 vCPU-minutes."]}}